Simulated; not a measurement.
{"formula": "Bi2O2Te", "space_group": "I4/mmm", "property": "barrier to an ion's migration", "of": {"ion": "Bi", "charge": 3, "mechanism": "vacancy", "path": "the easiest"}, "method": {"name": "HSE06 in a supercell, on paths from nudged elastic bands in the learned potential PET-MAD", "program": "The DFT code, with UPET 0.3.1 and ASE 3.30 for the paths", "known_error": "In our tests on 21 barriers of charged defects in insulators, nearly all of them vacancies, HSE06 missed the measured one by 0.16 eV on average and was too low in 17, where r²SCAN missed by 0.13 eV; none of those had a charge of over 2, for which supercells err more."}, "notes": ["The barrier is the least energy, above the lowest form of one isolated vacancy, at which the hops that were found join into an endless path. The energy to make the vacancy, its binding to other defects, and zero-point motion are left out.", "The potential's own values and the size corrections come from structures that the learned potential PET-MAD relaxed and DFT didn't. The potential was trained on r²SCAN, and has no notion of charge.", "Each energy has its own size correction, for the strain between the defect and its periodic copies, which the potential finds in a cell of 270 atoms. By a sum over point charges, the charge's interaction with its copies makes the barrier too high by about 2.0 eV divided by the static permittivity, which wasn't calculated.", "HSE06 samples the supercell's whole zone with a mesh of 4 k-points.", "The limiting hop is that of DFT's path, and needn't be the one that sets the potential's own barrier.", "Fixed settings of the search for hops, unless a run says otherwise: BFGS relaxes the defect's forms to 0.015 eV/Å or for 150 steps, whichever comes first. A band starts with 5 to 9 images between its ends, and has springs of 1 eV/Å² and the improved tangent. FIRE moves it to 0.3 eV/Å or for 25 steps, and then, with its top image climbing and looser limits for the others, to 0.04 eV/Å or for 80 steps. A band that passes a resting place is split there. A top image that hasn't settled is then moved on its own, by BFGS. A hop is given up if its ends relax to other places, if over 0.12 eV/Å is left on its top image, or if an atom jumps over 2.2 Å between images. In a larger cell BFGS relaxes each form and saddle to 0.01 eV/Å or for 110 steps, with a saddle kept from moving along its band. Any band still running 120 minutes into the search is stopped, and so is any relaxation at 180 minutes.", "Fixed settings of DFT's correction of a hop: it takes up to 10 quasi-Newton steps, which start from the potential's force constants and move no atom over 0.2 Å. They end once the next is predicted to change the energy by under 0.02 eV, or 0.06 after the last that is allowed, and that change is added. A saddle whose first forces reach 0.15 eV/Å (rms) is also tested by a step off it, if any step is left. HSE06 takes its own such steps after the semilocal functional's, from that one's geometry and force constants wherever it has settled the cell.", "The values leave out spin–orbit coupling.", "The remaining notes are on the crystal's structure and ground state.", "Without spin–orbit coupling, the gap in r²SCAN of a compound of Pb, Bi or Po can be far wider than the real one, as it is in PbTe and Bi₂Te₃.", "With spin–orbit coupling a gap in r²SCAN is usually too narrow, so it needn't be nearer the real one than the gap without."], "caution": "Some of these results are doubtful; see the notes after them.", "structure": {"cell": {"a": 3.989, "c": 12.79}, "sites": [["Bi", "4e", 0, 0, 0.3458], ["O", "4d", 0, 0.5, 0.25], ["Te", "2a", 0, 0, 0]], "relaxed_in": "r²SCAN", "starting_structure": "a calculated one from the Materials Project"}, "values": {"barrier_eV": 2.3, "path_crosses_the_crystal": "in the ab plane", "hops_calculated_in_DFT": [{"between": "two Bi sites", "length_Å": 3.74, "saddle_above_the_lowest_form_eV": 2.3}, {"between": "two Bi sites", "length_Å": 3.99, "direction": "along a", "saddle_above_the_lowest_form_eV": 2.38}], "neighbours_of_the_moving_ion": {"at_the_limiting_saddle": "2 O at 2.06 Å", "nearest_other_atom_there": "O at 2.87 Å", "nearest_O_there_had_they_not_moved": "1.62 Å", "nearest_O_when_it_is_on_its_lattice_site": "4 at 2.34 Å"}, "size_correction_in_the_barrier_eV": -0.09, "by_the_learned_potential_alone": {"barrier_eV": 2.34, "energies_along_the_limiting_hop_without_size_correction_eV": [0.0, 0.16, 0.9, 1.87, 2.51, 1.73, 0.72, 0.2, 0.0], "limiting_hop_bows_by_Å": 0.7}}, "ground_state": {"method": "r²SCAN", "program": "dft", "energy_above_hull_meV_per_atom": 0, "magnetic_order": "none"}, "notes_on_the_results": {"notes": ["The supercell has 45 atoms and repeats every 10.6 Å, with the crystal's lattice held. The vacancy is made by removing Bi³⁺, against a uniform background charge, so no polaron goes with it. A real vacancy may take a lower charge than that. The lattice is r²SCAN's, and HSE06's own could give another barrier. The potential has no notion of charge, so its own energies may be those of another charge.", "The path that was followed crosses the crystal in the ab plane. With other hops, which only the potential followed here and puts no higher than the limiting one, a path crosses the crystal in all three directions.", "For comparison, r²SCAN by the DFT code puts the limiting saddle 2.39 eV above the same form of the vacancy, with the same correction for the cell's size, where HSE06 has 2.30.", "On the vacancy as r²SCAN had relaxed it, HSE06 found forces of 0.15 eV/Å (rms), and took 1 step, which moved atoms by up to 0.05 Å. On the saddle as r²SCAN had relaxed it, HSE06 found forces of 0.15 eV/Å (rms), and took 2 steps, which moved atoms by up to 0.08 Å.", "HSE06's barrier was sought only for the easiest path. In the semilocal functional, the easiest path takes 2.39 eV, and joining hops into one network in all three directions takes 2.48 eV without a size correction, by a calculation that rests partly on structures which only the potential relaxed.", "In the supercell the potential has 2.27 eV for the saddle that limits its own easiest path, and on the same structures, with no atom moved, a second potential, PET-OMat, has 2.19 eV.", "The search follows a limited number of forms and hops, and can miss a lower path. Of 5 candidate hops, 3 were followed to a saddle."]}, "run_times": {"this_property": ["HSE06 single point, 8 runs: from 10 s (5 atoms, 72 k-points) to 7.5 min (44 atoms, 4 k-points, charged cell) on 16 vCPUs, summing to 42 min.", "r²SCAN single point, 12 runs: from 3 s (5 atoms, 72 k-points) to 67 s (44 atoms, 4 k-points, charged cell) on 4 vCPUs (AMD EPYC), summing to 9.1 min.", "The learned potential PET-MAD, relaxations and nudged elastic bands for a vacancy's hops (44 atoms, at least 3 paths, minima and saddles relaxed again with 269 atoms): 2.5 min on 16 vCPUs (Intel Xeon).", "The learned potential PET-MAD, finite-difference Hessian to precondition DFT's steps, 3 runs (44 atoms): 28 to 35 s each on 4 vCPUs (Intel Xeon), summing to 92 s.", "Together these used 13 vCPU-hours."]}}